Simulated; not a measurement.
{"formula": "LiPbInBr4", "space_group": "P2_1/m", "property": "electric field gradients and quadrupole couplings", "method": {"name": "r²SCAN+rVV10", "program": "dft", "known_error": "In our tests on 74 crystals, 83 quadrupole couplings of various elements lay typically 10% from the measured ones, and within 25% four times in five, though small ones can be far off."}, "notes": ["The gradients are for atoms at rest. Vzz is the tensor's principal value of largest size. A coupling is the size of eQVzz/h, for the isotope's tabulated quadrupole moment Q (Stone, IAEA, INDC(NDS)-0833, 2021). A site's number counts its element's sites in the structure's order.", "Spin–orbit coupling is left out, which can move the gradients at and beside Pb and In. In our tests it moved some heavy elements' by next to nothing, and Bi's in Bi₂Se₃ by over half.", "We haven't compared a gradient at Pb with measurement, so the known error doesn't cover it.", "The remaining notes are on the crystal's structure and ground state.", "Without spin–orbit coupling, the gap in r²SCAN+rVV10 of a halide of Tl or Pb is typically about 10% too narrow.", "With spin–orbit coupling a gap in r²SCAN+rVV10 is usually too narrow, so it needn't be nearer the real one than the gap without."], "caution": "Some of these results are doubtful; see the notes after them.", "structure": {"cell": {"a": 7.019, "b": 7.213, "c": 8.81, "beta": 108.86}, "sites": [["Li", "2e", 0.224, 0.25, 0.3049], ["Pb", "2e", 0.7736, 0.25, 0.4424], ["In", "2e", 0.7447, 0.25, 0.9392], ["Br", "2e", 0.4289, 0.25, 0.126], ["Br", "2e", 0.4365, 0.25, 0.59], ["Br", "4f", 0.0185, 0.0066, 0.7319]], "relaxed_in": "r²SCAN+rVV10", "starting_structure": "a calculated one from the Alexandria database"}, "values": {"sites": {"Li": {"Vzz_1e21_V_per_m2": -0.023, "asymmetry": 0.2, "isotope": "7Li", "quadrupole_coupling_size_MHz": 0.022, "highest_NQR_line_MHz": 0.011}, "Pb": {"Vzz_1e21_V_per_m2": 14.0, "asymmetry": 0.55}, "In": {"Vzz_1e21_V_per_m2": 3.55, "asymmetry": 0.83, "isotope": "115In", "quadrupole_coupling_size_MHz": 66.3, "highest_NQR_line_MHz": 10.4}, "Br1": {"Vzz_1e21_V_per_m2": -7.79, "asymmetry": 0.36, "Vzz_axis": "along b", "isotope": "79Br", "quadrupole_coupling_size_MHz": 58.1, "highest_NQR_line_MHz": 29.7}, "Br2": {"Vzz_1e21_V_per_m2": -6.65, "asymmetry": 0.42, "Vzz_axis": "along b", "isotope": "79Br", "quadrupole_coupling_size_MHz": 49.6, "highest_NQR_line_MHz": 25.5}, "Br3": {"Vzz_1e21_V_per_m2": -11.2, "asymmetry": 0.17, "Vzz_axis": "towards a neighbouring Li", "isotope": "79Br", "quadrupole_coupling_size_MHz": 83.8, "highest_NQR_line_MHz": 42.1}}}, "ground_state": {"method": "r²SCAN+rVV10", "program": "dft", "energy_above_hull_meV_per_atom": 52, "magnetic_order": "none"}, "notes_on_the_results": {"notes": ["By Löwdin's projections, Br1's p orbital along the axis of Vzz holds 1.88 electrons, and the two across it 1.80 each on average; Br2's p orbital along the axis of Vzz holds 1.90 electrons, and the two across it 1.80 each on average; Br3's p orbital along the axis of Vzz holds 1.91 electrons, and the two across it 1.77 each on average. These counts move charge from anions to cations, so they compare only between sites with like neighbours, and to about 0.03 electron. In our tests an imbalance of under 0.2 electron followed the gradient poorly.", "Where the asymmetry is near 1, Vzz's sign and axis say little."]}, "run_times": {"this_property": ["r²SCAN+rVV10 single point with electric field gradients (14 atoms, 96 k-points): 25 s on 16 vCPUs (Intel Xeon).", "r²SCAN+rVV10 single point (14 atoms, 96 k-points): 15 s on 16 vCPUs (Intel Xeon).", "Together these used 11 vCPU-minutes."]}}